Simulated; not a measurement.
{"formula": "La2Ag2O2SeS", "space_group": "P4mm", "property": "spin–orbit splittings at the band edges", "method": {"name": "r²SCAN with spin–orbit coupling", "program": "dft", "known_error": "In our tests on 11 semiconductors with no atom heavier than tellurium, r²SCAN's split-off energies were typically 5% under the measured ones (in Carrier and Wei, arXiv:cond-mat/0403409), while its gaps are usually too narrow, and its spin splittings have had only one test against measurement (Sakano et al., arXiv:1205.3005)."}, "notes": ["The bands, and so the gap, were made self-consistent with spin–orbit coupling, with no atom moved.", "The remaining notes are on the crystal's structure and ground state.", "r²SCAN puts Cu's and Ag's filled d levels too high, so such a compound's gap is typically 0.6 to 1.1 eV too narrow, and can close."], "structure": {"cell": {"a": 4.099, "c": 9.262}, "sites": [["Ag", "2c", 0.5, 0, 0], ["La", "1a", 0, 0, 0.3545], ["La", "1b", 0.5, 0.5, 0.6179], ["O", "2c", 0.5, 0, 0.4868], ["Se", "1a", 0, 0, 0.7983], ["S", "1b", 0.5, 0.5, 0.1865]], "relaxed_in": "r²SCAN", "starting_structure": "a calculated one from the Open Quantum Materials Database"}, "values": {"r²SCAN_gap_without_the_coupling_eV": 1.7, "r²SCAN_gap_with_the_coupling_eV": 1.64, "valence_top_at": "Γ", "conduction_bottom_at": "Γ", "valence_spin_splitting_meV": 0, "valence_spin_splitting_coefficient_α_eV_Å": "under 0.05", "conduction_spin_splitting_meV": 0, "conduction_spin_splitting_coefficient_α_eV_Å": 0.1}, "ground_state": {"method": "r²SCAN", "program": "dft", "energy_above_hull_meV_per_atom": 1, "magnetic_order": "none"}, "notes_on_the_results": {"notes": ["Without the coupling, neither edge is a threefold level that lies clear of the other bands, so no split-off energy is given.", "Spins at the valence edge: the band's two branches lie within 1 meV of each other. Near Γ they have no splitting that is linear in k, or one with a coefficient under 0.05 eV Å. The fit gives about 0.034, which is too small to be resolved here.", "Spins at the conduction edge: the band's two branches lie within 1 meV of each other. Near Γ they part by 2αk, with a linear coefficient α of 0.10 eV Å across [0 0 1] and next to nothing along it. The spins circle round the point at right angles to k, in Rashba's pattern. Their component along any one axis makes up at most 50% of their squared length, with each direction of k weighted by its splitting squared. Rashba's pattern makes up 100% of the spins' squared length, with the same weights."]}, "run_times": {"this_property": ["r²SCAN+SOC single point with band energies (8 atoms, 64 k-points, with a search for the band edges over many further k-points): 27 s on 16 vCPUs (AMD EPYC)."]}}